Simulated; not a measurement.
{"material": "amorphous SiO₂/largely crystalline HfO₂ with an oxide layer of W, at 3.6×10¹⁴ cations/cm²", "family": "thinner and thicker dipole layers between amorphous silica and largely crystalline hafnia", "design": {"dopant": "W", "codopant": null, "share": 50, "cations": 4}, "added_cations_1e14_per_cm2": {"W": 3.63}, "method": "Learned potentials made this structure. NEP89 quenched the two films, and PET-MAD relaxed them, and then, with every mass set to 25 u, melted the middle of the stack at 5000 K, held it at 3200 K for 4.5 ps, cooled it to 1400 K in 9 ps and then to 100 K, and relaxed it. r²SCAN at 500 eV (PAW, Γ point, dipole correction) then relaxed it for up to 12 steps, towards 0.12 eV/Å. Atoms tagged 0 stayed where the potentials put them, and those tagged 2 moved as one body. The undoped stacks' and crystalline oxides' values were calculated beforehand in the DFT code, with the same PAW files. A threshold shift is the vacuum step of a blank, which is the same stack with a layer of HfO₂, less this stack's. The blank's layer has as many cations as this one. What HSE06 adds to the blank is taken from a blank with eight. No cell was tested for whether bonds still join the silica to the hafnia.", "check_against_measurements": "At this dose the method failed its check. With La, Al and Y, mean shifts from the blank were 0.165 V off, where predicting no shift gives 0.166, though the three came out in the measured order. From the stack with no layer, which wasn't the check's zero, they were 0.05 V off. The measured values were interpolated or scaled from other doses, and the other elements and quantities are unchecked at this one. No measured shift was compared for W.", "limits": "There is no silicon channel, gate metal or fixed charge, and the layer was put at the interface by hand. The potentials have no explicit long-range electrostatics. PET-MAD's energies favour large dipoles more than r²SCAN's do, so it probably exaggerates differences between layers. The slab's free faces can set its gap. The melt's height is fixed by an assumed volume for each oxide, which the added thickness mostly repeats.", "note": "This is one small glass. Its step scatters from glass to glass by 0.6 to 1.2 V, depending on the layer, so only the mean of many is a prediction. A state's shares are as the DFT code divides it among the atoms, and another division would give other shares.", "zero_of_the_shifts": "The blank only adds HfO₂ to HfO₂, which should shift nothing, yet its vacuum step lies 0.21 ± 0.05 V from that of the stack with no layer, for an unknown cause. So the zero of these shifts is unsure by about that much, and those from the blank were mostly more negative than the measured ones. This layer's mean shift is negative from the blank and positive from the stack with no layer, so the calculation doesn't show which way it moves a threshold.", "threshold_shift_of_all_cells_V": {"mean": -0.189, "standard_error": 0.075, "cells": 126, "mean_from_the_stack_with_no_layer": 0.023}, "r2SCAN": {"vacuum_step_hafnia_less_silica_eV": -2.976, "slab_gap_eV": 1.931, "highest_filled_state_shares": {"O": 0.95, "Si": 0.05, "Hf": 0.0, "W": 0.0}, "lowest_empty_state_shares": {"O": 0.37, "Si": 0.0, "Hf": 0.06, "W": 0.57}, "threshold_shift_V": 1.274, "largest_force_left_eV_per_angstrom": 0.281, "dopants": {"W": {"effective_coordination_number": 4.22, "oxygen_bond_angstrom": 1.811, "share_of_its_oxygens_on_Si": 0.28, "share_of_its_oxygens_on_Hf": 0.5}}, "Si_O_Si_bridges": 44, "oxygens_on_one_Si": 9, "O_O_bonds": 0}, "structure_from_the_learned_potentials": {"cell_angstrom": [10.5, 10.5, 29.0], "elements": "O Si Si O O Si Si O O Si O O Si O O O O O Si O O O O O O O O O Si O O Si O O O Si Si O O O Si O O O Si O O Si O O Si Si Si O Si O O O O Si O O Si Si Si O Si Si O O O O O O Hf O Hf Hf O O O O Hf Hf O Hf O O O O O O Hf Hf O O Hf Hf O O Hf O O Hf Hf O O O O Hf Hf O O Hf O O Hf O O O O O Hf O O Hf O Hf O Hf O O O O Hf O O O Hf O O O O Hf O O O O O O W O O O O O W O W W", "tags": "0111010000010110100011110101010100000000111101111010001110010101110110011122112221212211122212112211221222211112112111221212121112222212112211211111111111111111", "positions_angstrom": [[0.079, 10.281, 7.837], [7.052, 3.033, 11.864], [6.772, 6.62, 9.487], [0.95, 3.411, 9.921], [1.404, 2.57, 7.633], [6.241, 3.587, 9.112], [5.028, 10.358, 7.201], [2.867, 2.865, 5.523], [10.083, 4.404, 7.856], [9.795, 4.608, 6.245], [2.537, 8.238, 8.605], [7.336, 3.387, 10.305], [1.362, 2.436, 6.012], [7.91, 7.938, 13.096], [4.425, 0.405, 10.914], [9.0, 10.304, 5.678], [7.257, 6.28, 11.056], [5.268, 10.115, 8.78], [1.043, 3.939, 8.433], [8.203, 4.44, 5.894], [9.133, 9.002, 9.464], [8.146, 6.731, 8.626], [0.426, 2.025, 12.125], [10.049, 6.454, 10.322], [4.459, 1.349, 6.898], [9.025, 10.29, 12.469], [0.972, 0.906, 5.621], [3.984, 8.506, 10.805], [0.024, 10.211, 6.199], [1.13, 4.705, 11.991], [4.045, 9.175, 6.668], [4.431, 1.981, 11.04], [6.815, 3.069, 7.677], [0.403, 8.743, 5.678], [2.076, 5.134, 8.038], [9.358, 0.05, 8.889], [3.682, 5.298, 8.26], [0.218, 3.483, 5.484], [10.279, 6.094, 5.795], [7.656, 1.917, 5.558], [3.004, 7.486, 10.062], [9.723, 1.967, 17.729], [6.004, 7.979, 9.572], [2.967, 2.645, 11.494], [0.621, 7.326, 6.418], [3.593, 5.949, 9.792], [7.027, 4.351, 12.824], [5.242, 9.465, 10.312], [6.553, 9.612, 11.437], [2.228, 7.192, 6.208], [8.371, 1.875, 16.798], [4.264, 2.882, 6.369], [7.805, 0.562, 6.423], [8.265, 0.832, 7.968], [9.515, 1.224, 11.782], [4.939, 2.787, 9.693], [6.031, 5.221, 9.025], [6.435, 10.212, 6.419], [4.238, 3.925, 7.626], [0.609, 6.21, 11.533], [4.31, 6.599, 7.506], [1.81, 7.216, 11.152], [3.308, 7.849, 7.216], [1.422, 3.168, 11.438], [9.532, 7.437, 9.109], [9.596, 0.975, 10.184], [7.058, 3.302, 6.106], [7.558, 9.538, 12.686], [5.612, 7.965, 15.343], [5.545, 3.432, 5.489], [0.199, 7.421, 8.003], [8.333, 2.187, 12.322], [8.597, 7.984, 15.904], [4.587, 3.878, 19.819], [4.239, 3.806, 21.99], [0.357, 3.808, 23.464], [6.149, 9.286, 19.472], [7.08, 4.408, 16.025], [5.654, 5.561, 21.507], [3.125, 5.556, 21.702], [2.799, 0.304, 23.512], [6.944, 0.535, 19.546], [6.903, 2.055, 23.09], [0.399, 5.664, 19.331], [8.376, 5.556, 21.702], [6.904, 9.054, 23.09], [0.243, 8.486, 14.764], [9.793, 0.31, 19.908], [9.731, 7.361, 19.86], [8.048, 7.304, 23.514], [5.608, 3.809, 23.462], [5.652, 2.058, 21.504], [3.578, 3.812, 17.194], [1.654, 9.053, 23.092], [7.014, 2.536, 17.364], [1.322, 9.869, 17.417], [1.653, 5.554, 23.092], [4.24, 7.306, 21.991], [1.766, 2.275, 17.827], [10.294, 3.799, 19.82], [1.653, 2.055, 23.09], [0.358, 0.308, 23.463], [4.528, 5.644, 17.876], [9.491, 3.806, 21.99], [9.49, 7.307, 21.99], [0.357, 7.31, 23.466], [0.403, 2.059, 21.506], [8.811, 3.096, 15.737], [2.253, 3.674, 15.75], [8.412, 7.303, 18.02], [6.035, 5.443, 19.413], [3.126, 9.055, 21.702], [0.46, 1.052, 15.407], [0.55, 2.784, 16.157], [8.049, 0.304, 23.513], [7.105, 5.656, 17.507], [10.175, 9.819, 16.162], [7.033, 7.304, 19.565], [2.798, 7.302, 23.514], [3.125, 2.057, 21.701], [6.89, 10.046, 14.111], [8.375, 9.056, 21.702], [3.1, 0.373, 18.022], [2.799, 3.805, 23.516], [9.572, 9.0, 17.953], [9.489, 0.306, 21.989], [4.383, 10.239, 19.43], [6.0, 2.302, 19.297], [7.154, 3.863, 19.642], [4.239, 0.306, 21.989], [5.607, 0.31, 23.463], [0.404, 5.56, 21.508], [8.376, 2.057, 21.7], [5.607, 7.309, 23.465], [0.478, 9.221, 19.362], [0.404, 9.059, 21.506], [2.146, 5.306, 18.199], [3.418, 8.261, 17.395], [6.904, 5.554, 23.092], [5.654, 9.059, 21.507], [9.721, 5.816, 17.827], [5.195, 4.008, 15.982], [8.049, 3.804, 23.514], [0.423, 1.907, 19.41], [4.322, 2.05, 17.961], [1.866, 0.37, 19.639], [4.9, 10.401, 16.321], [7.847, 5.852, 14.589], [1.731, 7.461, 19.41], [10.236, 6.661, 12.85], [3.271, 6.919, 18.47], [6.799, 8.874, 17.573], [8.276, 0.356, 16.248], [5.612, 2.363, 12.128], [5.312, 6.561, 13.037], [10.442, 5.756, 15.38], [6.948, 6.234, 12.84], [4.433, 7.295, 19.837], [9.629, 7.018, 14.578], [6.294, 9.443, 15.818]]}, "structure_after_r2SCAN": {"cell_angstrom": [10.5, 10.5, 29.0], "elements": "O Si Si O O Si Si O O Si O O Si O O O O O Si O O O O O O O O O Si O O Si O O O Si Si O O O Si O O O Si O O Si O O Si Si Si O Si O O O O Si O O Si Si Si O Si Si O O O O O O Hf O Hf Hf O O O O Hf Hf O Hf O O O O O O Hf Hf O O Hf Hf O O Hf O O Hf Hf O O O O Hf Hf O O Hf O O Hf O O O O O Hf O O Hf O Hf O Hf O O O O Hf O O O Hf O O O O Hf O O O O O O W O O O O O W O W W", "tags": "0111010000010110100011110101010100000000111101111010001110010101110110011122112221212211122212112211221222211112112111221212121112222212112211211111111111111111", "positions_angstrom": [[0.079, 10.281, 7.837], [7.132, 3.16, 11.874], [6.805, 6.673, 9.466], [0.998, 3.465, 9.935], [1.404, 2.57, 7.633], [6.293, 3.644, 9.108], [5.028, 10.358, 7.201], [2.867, 2.865, 5.523], [10.083, 4.404, 7.856], [9.795, 4.608, 6.245], [2.537, 8.238, 8.605], [7.39, 3.492, 10.308], [1.362, 2.436, 6.012], [8.038, 8.139, 13.052], [4.52, 0.498, 10.955], [9.0, 10.304, 5.678], [7.351, 6.368, 11.029], [5.268, 10.115, 8.78], [1.043, 3.939, 8.433], [8.203, 4.44, 5.894], [9.16, 9.019, 9.506], [8.164, 6.787, 8.591], [0.482, 2.1, 12.1], [10.086, 6.448, 10.294], [4.459, 1.349, 6.898], [9.171, 10.38, 12.401], [0.972, 0.906, 5.621], [4.016, 8.577, 10.801], [0.024, 10.211, 6.199], [1.15, 4.775, 12.007], [4.045, 9.175, 6.668], [4.504, 2.079, 11.073], [6.815, 3.069, 7.677], [0.403, 8.743, 5.678], [2.076, 5.134, 8.038], [9.358, 0.05, 8.889], [3.682, 5.298, 8.26], [0.218, 3.483, 5.484], [10.279, 6.094, 5.795], [7.656, 1.917, 5.558], [3.07, 7.523, 10.04], [10.521, 2.601, 17.571], [6.034, 8.022, 9.611], [3.028, 2.732, 11.519], [0.621, 7.326, 6.418], [3.637, 5.968, 9.79], [7.271, 4.46, 12.852], [5.285, 9.531, 10.318], [6.639, 9.738, 11.4], [2.228, 7.192, 6.208], [9.186, 2.451, 16.625], [4.264, 2.882, 6.369], [7.805, 0.562, 6.423], [8.265, 0.832, 7.968], [9.587, 1.321, 11.712], [4.998, 2.856, 9.712], [6.077, 5.274, 9.005], [6.435, 10.212, 6.419], [4.238, 3.925, 7.626], [0.678, 6.273, 11.48], [4.31, 6.599, 7.506], [1.878, 7.26, 11.114], [3.308, 7.849, 7.216], [1.482, 3.242, 11.44], [9.55, 7.458, 9.107], [9.638, 1.047, 10.125], [7.058, 3.302, 6.106], [7.694, 9.684, 12.6], [5.693, 8.348, 15.335], [5.545, 3.432, 5.489], [0.199, 7.421, 8.003], [8.371, 2.223, 12.274], [8.931, 8.092, 15.798], [5.272, 4.54, 19.658], [4.97, 4.481, 21.838], [1.089, 4.484, 23.313], [6.811, 9.924, 19.304], [7.76, 4.872, 15.983], [6.386, 6.236, 21.356], [3.856, 6.231, 21.55], [3.53, 0.98, 23.361], [7.674, 1.127, 19.431], [7.634, 2.73, 22.939], [1.079, 6.315, 19.22], [9.108, 6.231, 21.551], [7.635, 9.729, 22.939], [0.591, 8.968, 14.653], [10.482, 0.957, 19.73], [10.414, 8.046, 19.711], [8.78, 7.979, 23.363], [6.339, 4.484, 23.311], [6.383, 2.734, 21.353], [4.279, 4.453, 17.151], [2.385, 9.728, 22.94], [7.805, 3.009, 17.246], [2.033, 10.555, 17.303], [2.385, 6.23, 22.941], [4.972, 7.981, 21.84], [2.543, 2.975, 17.738], [10.973, 4.45, 19.701], [2.385, 2.73, 22.939], [1.089, 0.984, 23.312], [5.207, 6.304, 17.748], [10.222, 4.481, 21.839], [10.221, 7.982, 21.839], [1.088, 7.985, 23.315], [1.134, 2.735, 21.355], [9.576, 3.697, 15.604], [2.976, 4.422, 15.684], [9.099, 7.874, 17.823], [6.727, 6.075, 19.251], [3.857, 9.73, 21.551], [1.39, 1.766, 15.246], [1.295, 3.503, 16.002], [8.78, 0.98, 23.361], [7.797, 6.174, 17.428], [11.032, 10.539, 15.919], [7.698, 7.991, 19.334], [3.53, 7.978, 23.363], [3.856, 2.732, 21.55], [7.089, 10.351, 14.037], [9.107, 9.731, 21.551], [3.781, 1.108, 17.895], [3.531, 4.48, 23.364], [10.304, 9.541, 17.615], [10.221, 0.982, 21.838], [5.079, 10.926, 19.302], [6.74, 2.894, 19.162], [7.834, 4.484, 19.52], [4.97, 0.982, 21.838], [6.338, 0.985, 23.312], [1.136, 6.235, 21.356], [9.107, 2.732, 21.549], [6.338, 7.984, 23.314], [1.126, 9.866, 19.158], [1.135, 9.734, 21.355], [2.823, 5.908, 18.18], [3.924, 8.742, 17.194], [7.636, 6.23, 22.94], [6.386, 9.734, 21.356], [10.415, 6.425, 17.714], [5.883, 4.527, 15.96], [8.781, 4.48, 23.363], [1.15, 2.557, 19.273], [5.096, 2.689, 17.863], [2.54, 1.018, 19.526], [4.994, 10.942, 16.159], [8.37, 6.072, 14.43], [2.398, 8.113, 19.325], [10.388, 6.938, 12.752], [3.918, 7.526, 18.387], [7.232, 9.622, 17.27], [9.235, 0.991, 15.975], [5.666, 2.544, 12.16], [5.628, 6.634, 13.205], [11.039, 6.209, 15.253], [7.239, 6.352, 12.826], [5.132, 8.011, 19.685], [10.079, 7.414, 14.512], [6.341, 9.871, 15.669]]}, "run_times": ["melt and quench of 2 cells with the learned potential PET-MAD, 64 runs (160 atoms): 2,167 to 4,503 s each on 4 vCPUs (AMD EPYC, Intel Xeon).", "r²SCAN relaxation, 128 runs (160 atoms): 120 to 863 s each on 16 vCPUs (AMD EPYC, Intel Xeon).", "HSE06 single point, 4 runs (160 atoms): 440 to 1,287 s each on 16 vCPUs (AMD EPYC, Intel Xeon)."]}